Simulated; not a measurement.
{"formula": "Sr2YSbO6", "space_group": "Fm-3m", "property": "barrier to an ion's migration", "of": {"ion": "Sr", "charge": 2, "mechanism": "interstitial", "path": "the easiest"}, "method": {"name": "a search for hops in the learned potential PET-MAD, which gave no path to be calculated in r²SCAN", "program": "UPET 0.3.1 and ASE 3.30", "known_error": "For insulators' own interstitials we have compared only four barriers with measurements, and plain r²SCAN was 0.2 to 0.4 eV too low for F in three fluorites, and 0.06 for Ag in AgBr."}, "notes": ["Within one search, any second potential only recalculates the energies, with no atom moved, and its figures aren't given here.", "The values leave out spin–orbit coupling.", "The remaining notes are on the crystal's structure and ground state.", "A real form can lie above another if it is made at high pressure or temperature. DFT can also misrank two forms, as r²SCAN puts rutile above anatase, and hcp Co above bcc.", "The gap in r²SCAN is typically 20 to 30% too narrow, by our tests."], "caution": "The crystal's structure or ground state is in some doubt; see the notes after the results.", "values": {"barrier_eV": null}, "structure": {"cell": {"a": 8.308}, "sites": [["Sr", "8c", 0.25, 0.25, 0.25], ["Y", "4a", 0, 0, 0], ["Sb", "4b", 0.5, 0.5, 0.5], ["O", "24e", 0.2632, 0, 0]], "relaxed_in": "r²SCAN", "starting_structure": "a calculated one from the Materials Project"}, "ground_state": {"method": "r²SCAN", "program": "dft", "energy_above_hull_meV_per_atom": 48, "magnetic_order": "none"}, "notes_on_the_results": {"notes": ["No barrier is given, since the perfect crystal is unstable in the learned potential PET-MAD: relaxed from small random shifts, its atoms end up to 0.5 Å from their sites, and its energy falls by 52 meV per atom, which is too far for the search to follow hops between those sites. That rests on structures that the potential relaxed and DFT didn't.", "The remaining notes are on the crystal's structure and ground state.", "The crystal lies 48 meV per atom above another structure of this formula, one from the Materials Project in space group P2_1/c."]}, "run_times": {"this_property": ["The learned potential PET-MAD, relaxations and nudged elastic bands for an interstitial's hops, unfinished (81 atoms): 35 s on 16 vCPUs (AMD EPYC)."]}}